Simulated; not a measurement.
{"formula": "GeNb3Se6", "space_group": "P6_3/mcm", "property": "relaxed structure and formation energy", "method": {"name": "r²SCAN", "program": "dft", "known_error": "On compounds other than oxides and halides in our tests, it missed measured formation enthalpies by 0.06 eV per atom and volumes by 1.6% on average. Its competing phases and elements may have used any of our builds. Put on one zero, their energies agreed within 0.13 meV per atom in nine of ten, but about one magnetic run in fifty ended in another state."}, "notes": ["A learned potential took the relaxation's first steps, and DFT finished it. No distortion of lower symmetry was looked for, except any that an order of spins or orbitals brings, so the crystal may be unstable against one.", "The hull is built from a list of measured and predicted phases of these elements, in the same method. Most of those were relaxed by a learned potential and then loosely by DFT, which in a few left the potential's cell as it was.", "In our tests the cohesive energies of 22 transition metals missed by 0.4 eV per atom on average, and a compound carries its elements' errors in proportion.", "The states at the Fermi level are averaged over about 0.1 eV.", "A label such as Nb1 counts that element's sites, in the structure's order.", "The formation energy is relative to diamond Ge, bcc Nb and trigonal Se."], "values": {"formation_energy_eV_per_atom": -0.882, "energy_above_hull_meV_per_atom": 24, "cohesive_energy_eV_per_atom": 4.72, "band_gap_eV": 0.0, "states_at_fermi_level_per_eV_per_atom": 0.34, "unenhanced_sommerfeld_coefficient_mJ_per_K2_per_mol_of_atoms": 0.8, "density_g_per_cm3": 6.11, "volume_Å3_per_atom": 22.42, "magnetic_order": "none", "dimensions_of_bonding": 3, "is_polar": false, "nearest_neighbours_Å": {"Nb–Se": 2.61, "Ge–Se": 2.77}, "neighbours": {"Ge": "6 Se at 2.77 Å [GeSe₆ octahedron, angles 79 to 101°]", "Nb1": "6 Se at 2.62 Å and 6 Nb at 3.50 Å [NbSe₆ trigonal prism]", "Nb2": "6 Se at 2.61 Å and 6 Nb at 3.50 Å [NbSe₆ trigonal prism]", "Se": "3 Nb (2 at 2.61 and 1 at 2.62 Å) and 1 Ge at 2.77 Å"}, "shortest_distances_of_other_pairs_Å": {"Ge–Nb": 3.53}, "lowest_mixture_of_other_formulas": [{"formula": "NbSe2", "space_group": "P6_3/mmc", "share_of_atoms": 0.9, "formation_energy_eV_per_atom": -1.006, "structure_is_from": "the Materials Project"}, {"formula": "Ge", "share_of_atoms": 0.1}], "energy_above_that_mixture_meV_per_atom": 24}, "structure": {"cell": {"a": 6.054, "c": 14.126}, "sites": [["Ge", "2b", 0, 0, 0], ["Nb", "2a", 0, 0, 0.25], ["Nb", "4c", "1/3", "2/3", 0.25], ["Se", "12k", 0.336, 0, 0.1326]], "relaxed_in": "r²SCAN", "before_relaxation": {"source": "a guess, made by putting other elements into a known structure and scaling its cell", "space_group": "P6_3/mcm", "cell": {"a": 6.036, "c": 14.149}, "sites": [["Ge", "2b", 0, 0, 0], ["Nb", "2a", 0, 0, 0.25], ["Nb", "4c", "1/3", "2/3", 0.25], ["Se", "12k", 0.3354, 0, 0.1339]]}}, "notes_on_the_results": {"notes": ["Through its 6 Se, Ge shares faces with 2 Nb, and corners with 12 Nb. Through its 6 Se, Nb1 shares faces with 2 Ge, and edges with 6 Nb. Through its 6 Se, Nb2 shares edges with 6 Nb, and corners with 6 Ge.", "Another structure of this formula, one built by analogy with a form of GeNb₃Te₆, in space group Pnma, lies 20 meV per atom below the crystal. That structure has a formation energy of −0.902 eV per atom and 23.4 Å³ per atom, and is listed with 40 atoms in its primitive cell. On its own mesh of k-points, that structure's gap is zero in r²SCAN.", "No lower state came from starting with parallel or opposed spins."]}, "run_times": {"relaxation_and_ground_state": ["The learned potential PET-MAD, first guess at the structure, which DFT may not use (20 atoms): 12 s on 4 vCPUs (AMD EPYC).", "r²SCAN single point, 2 runs (20 atoms): 26 s (108 k-points, light settings) and 52 s (32 k-points, spin-polarised) on 4 vCPUs (Intel Xeon).", "r²SCAN single point, 10 runs: from 6 s to 31 s (both of those: 20 atoms, 108 k-points, spin-polarised, light settings) on 16 vCPUs, summing to 2.4 min.", "r²SCAN relaxation (20 atoms, 108 k-points, 4 steps): 8 s on 16 vCPUs (AMD EPYC).", "r²SCAN single point with band energies (20 atoms, 147 k-points, bands at 72 k-points): 15 s on 16 vCPUs (AMD EPYC).", "Together these used 51 vCPU-minutes."]}}